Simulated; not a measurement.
{"formula": "Ca2VO4", "space_group": "Pbam", "property": "orbital make-up of the electronic states", "method": {"name": "r²SCAN+U (U = 1 eV on V), with Löwdin's projections of the states", "program": "our DFT code", "known_error": "In our tests on eleven compounds of Cr to Ni, VASP's U, which acts on other orbitals than our DFT code's, gave the d states 1 to 9 points more of the valence edge, in one made the lowest empty state another band's, and moved the d states' centre up by up to 0.4 eV and the anion's p down by up to 0.6 in the five where those were compared, while another choice of orbitals often changes a share by 10 to 60% of itself."}, "notes": ["Our DFT code projects the states on free atoms' orbitals, made orthogonal by Löwdin's method, and our own script averages over energy, so counts and shares are approximate.", "A shell's centre is the mean energy of the middle 80% of its filled states, over all its element's atoms, and its marks are the means around their 10% and 90% points. Its count includes its share of the bonds, so a formally empty shell has one too.", "What a shell has below the lowest energy that is counted, as in the 2s bands of N, O and F, is left out, so its count can be short.", "Energies are from the valence-band top, and states are counted down to −12 eV. A shell may have gaps between its marks, so its centre is a mean and needn't be a level. Weight in a distant band can pull a mark far out, and the centre too.", "The U lowers the filled states of the shell that it acts on and raises the empty ones, so these figures depend on its size.", "The shares of the highest filled and the lowest empty state are means over any states that are degenerate with them. Those within 0.3 eV can differ, since a flatter band nearby can outweigh that state.", "The rest of the states lies in shells that aren't named, such as most elements' outer s, or in no orbital, as between the atoms. Most metals' empty p shells aren't projected on, so their neighbours' counts and shares take in part of that weight.", "The empty d shell of Ca is projected on for the shares, and not for the counts.", "The d shell of Ca is wide enough to take in part of the neighbours' states, so its weight in the filled states can be too high.", "The remaining notes are on the crystal's structure and ground state.", "r²SCAN+U can choose the wrong magnetic order, or give one to a crystal that really has none.", "A U can give moments to a compound with one d electron that really has none, as it does the metal SrVO₃, and VO₂, whose ions really pair."], "caution": "The crystal's structure or ground state is in some doubt; see the notes after the results.", "values": {"filled_shells": {"V 3d": {"electrons_per_atom": 2.9, "centre_eV": -3.18, "lower_mark_eV": -4.9, "upper_mark_eV": -0.2}, "O 2p": {"electrons_per_atom": 5.2, "centre_eV": -3.08, "lower_mark_eV": -4.7, "upper_mark_eV": -1.6}}, "shares_within_0.3_eV_of_the_valence_band_top_percent": {"V 3d": 67, "O 2p": 29, "Ca 3d": 1, "the rest": 2}, "shares_within_0.3_eV_of_the_conduction_band_bottom_percent": {"V 3d": 78, "O 2p": 17, "Ca 3d": 3, "the rest": 2}, "shares_of_the_highest_filled_state_percent": {"V 3d": 62, "O 2p": 35, "Ca 3d": 1, "the rest": 2}, "shares_of_the_lowest_empty_state_percent": {"V 3d": 79, "O 2p": 15, "Ca 3d": 5}, "other_spins_edge_below_the_valence_band_top_eV": 1.15, "other_spins_edge_above_the_conduction_band_bottom_eV": 0.67, "top_and_bottom_have_opposite_spins": false}, "structure": {"cell": {"a": 5.657, "b": 9.229, "c": 3.188}, "sites": [["Ca", "4g", 0.0807, 0.3203, 0], ["V", "2b", 0, 0, 0.5], ["O", "4g", 0.2173, 0.0499, 0], ["O", "4h", 0.1223, 0.8149, 0.5]], "relaxed_in": "r²SCAN+U (U = 1 eV on V)", "starting_structure": "a calculated one from the Open Quantum Materials Database"}, "ground_state": {"method": "r²SCAN+U", "program": "our DFT code", "energy_above_hull_meV_per_atom": 24, "magnetic_order": "ferromagnetic", "kind_of_order_is_decided_in_this_method": false}, "notes_on_the_results": {"notes": ["The remaining notes are on the crystal's structure and ground state.", "Another structure of this formula, one built by analogy with a form of Ca₂MnO₄, in space group I4_1/acd, lies 12 meV per atom below the crystal.", "The magnetic order is undecided, since the lowest states are too close to rank with confidence.", "The electrons with a U may settle in several states, and this is the lowest that a search found in this cell."]}, "run_times": {"this_property": ["Our DFT code, r²SCAN+U single point with density of states, 2 runs (14 atoms, 120 k-points, 1,020-point k-mesh for the density of states, spin-polarised): 23 to 31 s each on 16 vCPUs (AMD EPYC).", "Of these, the runs added for the analysis of the shells (methods run: r²SCAN+U) used 6.1 vCPU-minutes.", "Of these, the runs added for the analysis of the band edges (methods run: r²SCAN+U) used 8.3 vCPU-minutes.", "A calculation may also rest on runs that weren't added for it."]}}